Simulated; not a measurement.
{"formula": "Na2Eu(CO3)F3", "space_group": "Pbca", "property": "Bader charges", "method": {"name": "r²SCAN, with Bader's analysis of the density", "program": "our DFT code", "known_error": "In our tests on over 100 crystals, our DFT code's and VASP's mean charges of an element differed by 0.01 e in the median, and by about 0.3 e at most, in perchlorates, where our DFT code's match a calculation with all the electrons."}, "notes": ["A Bader charge is not an oxidation state: in a salt it's usually smaller, and in an alloy it also counts how the atoms share the space.", "Our own script averages the atoms' charges, and gives any maximum of the density on a bond between two like atoms of a non-metal or metalloid to those atoms.", "The remaining notes are on the crystal's structure and ground state.", "r²SCAN puts Eu's filled 4f levels too high, which narrows the gap of a compound of divalent Eu or closes it, and its volume can be 5% too small. It also binds trivalent Eu too weakly, by about 0.6 eV for each Eu atom beyond its usual error, in our test against measurement.", "Beside the open 4f shell of trivalent Ce, Eu or Yb, the gap in r²SCAN usually opens at the 4f levels, and was 4 to 8 times too narrow in our tests on five oxides.", "r²SCAN can choose the wrong magnetic order, or give one to a crystal that really has none."], "caution": "The crystal's structure or ground state is in some doubt; see the notes after the results.", "structure": {"cell": {"a": 6.59, "b": 10.745, "c": 14.116}, "sites": [["Na", "8c", 0.0562, 0.0091, 0.1047], ["Na", "8c", 0.2475, 0.7187, 0.7556], ["Eu", "8c", -0.0036, 0.1851, 0.4837], ["C", "8c", -0.0013, 0.0175, 0.3218], ["O", "8c", 0.0104, 0.5612, 0.7557], ["O", "8c", 0.0431, 0.1332, 0.3115], ["O", "8c", 0.0646, 0.0145, 0.5939], ["F", "8c", 0.1553, 0.6214, 0.4812], ["F", "8c", 0.1891, 0.2164, 0.1036], ["F", "8c", 0.2028, 0.1609, 0.9172]], "relaxed_in": "r²SCAN", "starting_structure": "a measured one from the Crystallography Open Database"}, "values": {"mean_charges_e": {"Na": 0.9, "Eu": 2.24, "C": 2.37, "O": -1.32, "F": -0.82}, "mean_basin_volumes_Å3": {"Na": 8.6, "Eu": 14.1, "C": 3.3, "O": 15.6, "F": 14.6}}, "ground_state": {"method": "r²SCAN", "program": "our DFT code", "energy_above_hull_meV_per_atom": 0, "magnetic_order": "ferromagnetic", "kind_of_order_is_decided_in_this_method": false}, "notes_on_the_results": {"notes": ["The remaining notes are on the crystal's structure and ground state.", "Its Eu has a moment of about 6 μB, which marks it as trivalent, or nearly so. The real trivalent ion has no moment in its ground state, since its orbital moment, which is left out here, cancels its spin. r²SCAN also puts its one empty majority-spin 4f level at or just above the Fermi level, which closes any real gap or makes it far too narrow.", "The magnetic order is undecided, since the lowest states are too close to rank with confidence."]}, "run_times": {"this_property": ["Our DFT code, r²SCAN single point with Bader charges (80 atoms, 54 k-points, spin-polarised): 12 min on 16 vCPUs (Intel Xeon)."]}}